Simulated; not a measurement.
{"formula": "La3UO6Cl3", "space_group": "P6_3/m", "property": "electronic permittivity and Born charges", "method": {"name": "HSE06 perturbation theory, with the ions held, on the structure from r²SCAN", "program": "dft", "known_error": "In our tests of HSE06 on 19 crystals without moments, the electronic permittivity was typically 2% from the measured one, and at worst 35% too low, but no tested crystal had Pa or a heavier actinide."}, "notes": ["The indices and the reflectance, at normal incidence, hold well below the gap and above the vibrations, and the polarisability is by Clausius and Mossotti's relation. A single permittivity is a mean over directions, and the single index and the reflectance follow from the mean electronic permittivity. The principal indices are listed lowest first, and the birefringence is their spread.", "Tensors have x along a and y in the plane of a and b, and a Born tensor is that of the atom at its site's listed position, with a row for each direction of the field.", "The structure's stability wasn't tested in HSE06.", "The values leave out spin–orbit coupling.", "The remaining notes are on the crystal's structure and ground state.", "Where empty 5f levels set the gap, that in r²SCAN can be far narrower than a hybrid functional's, and we haven't tested it against measurement.", "With spin–orbit coupling a gap in r²SCAN is usually too narrow, so it needn't be nearer the real one than the gap without."], "values": {"electronic_permittivity": 4.32, "refractive_index": 2.08, "principal_refractive_indices": [2.063, 2.063, 2.11], "birefringence": 0.047, "reflectance_below_the_gap": 0.123, "electronic_polarisability_Å3_per_formula_unit": 28.0, "electronic_permittivity_tensor": [[4.25, 0, 0], [0, 4.25, 0], [0, 0, 4.45]], "born_charges_e": [{"site": "La", "mean": 4.31, "tensor": [[3.59, 0.04, 0], [0.28, 4.84, 0], [0, 0, 4.5]]}, {"site": "U", "mean": 6.64, "tensor": [[6.39, 0.27, 0], [-0.27, 6.39, 0], [0, 0, 7.14]]}, {"site": "O", "mean": -2.54, "tensor": [[-2.55, -0.47, -0.76], [-0.52, -2.36, -0.53], [-0.86, -0.44, -2.71]]}, {"site": "Cl", "mean": -1.44, "tensor": [[-1.6, -0.45, 0], [-0.41, -1.27, 0], [0, 0, -1.46]]}]}, "structure": {"cell": {"a": 9.564, "c": 5.632}, "sites": [["La", "6h", 0.405, 0.0898, 0.25], ["U", "2c", "1/3", "2/3", 0.25], ["O", "12i", 0.1531, 0.5193, 0.0095], ["Cl", "6h", 0.0578, 0.8075, 0.25]], "relaxed_in": "r²SCAN", "starting_structure": "a calculated one from the Materials Project"}, "ground_state": {"method": "r²SCAN", "program": "dft", "energy_above_hull_meV_per_atom": 0, "magnetic_order": "none"}, "run_times": {"this_property": ["HSE06 single point (26 atoms, 16 k-points): 2.4 min on 16 vCPUs (Intel Xeon).", "HSE06 DFPT permittivity and Born charges with their ground state (26 atoms, 16 k-points): 7.7 min on 32 vCPUs (Intel Xeon).", "Together these used 4.7 vCPU-hours."]}}